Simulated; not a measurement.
{"formula": "SrPdPtGa2", "space_group": "P4/nmm", "property": "plasma frequency and Fermi velocity", "method": {"name": "r²SCAN", "program": "The DFT code and BoltzTraP2 26.3.1", "known_error": "In our tests on 28 metals, its plasma frequencies missed the measured ones by 13% in the median and were mostly too high, most of all in the magnets Fe and FeSn, at 1.7 and 2.6 times the measured."}, "notes": ["BoltzTraP2 interpolated the bands from 115 irreducible k-points. The sums over the Fermi surface are at 300 K, without spin–orbit coupling. The plasma frequency is Drude's, unscreened. All electrons are taken to have one mean free path λ, which isn't calculated. Correlations that make electrons heavier are left out."], "structure": {"origin_choice": 2, "cell": {"a": 4.402, "c": 10.247}, "sites": [["Sr", "2c", 0.25, 0.25, 0.2457], ["Pd", "2c", 0.25, 0.25, 0.6283], ["Pt", "2a", 0.75, 0.25, 0], ["Ga", "2b", 0.75, 0.25, 0.5], ["Ga", "2c", 0.25, 0.25, 0.8772]], "relaxed_in": "r²SCAN", "starting_structure": "a calculated one from the Open Quantum Materials Database"}, "values": {"plasma_frequency_eV": 4.88, "rms_fermi_velocity_1e5_m_per_s": 5.79, "resistivity_times_mean_free_path_1e-16_ohm_m2": 12.7, "lowest_plasma_frequency_eV": 3.41, "highest_plasma_frequency_eV": 5.46, "resistivity_times_mean_free_path_along_best_axis_1e-16_ohm_m2": 9.84, "resistivity_times_mean_free_path_along_worst_axis_1e-16_ohm_m2": 30.9}, "ground_state": {"method": "r²SCAN", "program": "dft", "energy_above_hull_meV_per_atom": 62, "magnetic_order": "none"}, "notes_on_the_results": {"notes": ["The plasma frequency is 5.46 eV in the ab plane and 3.41 along c, with a root mean square of 4.88. On their own k-mesh, these sums have 0.54 states per eV and atom at the Fermi level.", "The resistivity times λ is 9.84 × 10⁻¹⁶ Ω m² in the ab plane and 30.9 along c, with a harmonic mean of 12.7.", "The remaining notes are on the crystal's structure and ground state.", "The crystal lies 62 meV per atom above another structure of this formula, one from OQMD in space group P4/nmm too but with its atoms arranged differently."]}, "run_times": {"this_property": ["r²SCAN single point with band energies (10 atoms, 256 k-points, bands at 50 k-points): 40 s on 4 vCPUs (Intel Xeon).", "r²SCAN single point with band energies, 2 runs (10 atoms, 256 k-points): 11 s (bands at 115 k-points) and 31 s (bands at 320 k-points) on 16 vCPUs.", "BoltzTraP2, band interpolation and Boltzmann transport, 2 runs (10 atoms, 10 bands): 6 s (50 irreducible k-points) and 6 s (115 irreducible k-points) on 4 vCPUs (AMD EPYC).", "Together these used 15 vCPU-minutes."]}}